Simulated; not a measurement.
{"formula": "K2Sb(CO3)(PO4)", "space_group": "P2_1/m", "property": "phonon spectrum", "method": {"name": "harmonic phonons by finite displacements in r²SCAN", "program": "The DFT code for the forces and phonopy 4.13 for the interpolation, with our own scripts for the force constants and sums", "known_error": "In our tests of r²SCAN on insulators without moments, the highest optical frequency at Γ, without any longitudinal shift, was typically 1.3% from the measured one (91 crystals) and the entropy at 298 K 1.2% (62), with nine in ten within about 6 and 4%, but one soft polar mode was 30% too low."}, "notes": ["The force constants are from frozen waves at 8 distinct wavevectors, on a superlattice that is at least 12 Å across.", "The LO–TO splitting is from Born charges and ε∞ found by perturbation theory with r²SCAN.", "The optical frequencies at Γ are without the shift of the longitudinal modes.", "The sums over the modes are given whether or not the crystal survives to each temperature, and leave out anharmonicity and thermal expansion.", "An instability between the calculated wavevectors could be missed, as could a weak one to a uniform strain.", "The Debye temperature is that of a Debye spectrum with the same mean frequency, and can lie far from the usual one, which rests on the sound waves.", "Wavevectors q are in the reciprocal axes of the conventional cell.", "The values leave out spin–orbit coupling.", "The remaining notes are on the crystal's structure and ground state.", "The gap in r²SCAN is typically 20 to 30% too narrow, by our tests."], "caution": "Some of these results are doubtful; see the notes after them.", "values": {"has_imaginary_modes": null, "highest_frequency_cm-1": 1735, "optical_frequencies_at_gamma_cm-1": [54, 58, 59, 65, 68, 74, 87, 90, 104, 105, 114, 129, 134, 137, 140, 141, 150, 150, 153, 156, 158, 159, 165, 174, 175, 180, 188, 190, 197, 198, 200, 208, 213, 280, 284, 289, 296, 360, 367, 385, 410, 470, 483, 529, 532, 542, 545, 603, 609, 676, 677, 769, 774, 826, 828, 856, 886, 939, 941, 941, 969, 1048, 1050, 1161, 1165, 1295, 1298, 1663, 1679], "highest_longitudinal_frequency_at_gamma_cm-1": 1735, "frequencies_at_zone_boundary_cm-1": {"q = (1/2, 0, 1/2)": [9, 27, 42, 53, 64, 66, 66, 71, 85, 87, 94, 103, 108, 109, 124, 126, 139, 140, 141, 148, 156, 157, 159, 163, 164, 165, 166, 169, 183, 189, 196, 200, 203, 204, 216, 216, 273, 284, 290, 295, 362, 365, 384, 411, 473, 493, 529, 532, 542, 545, 602, 626, 677, 677, 770, 770, 827, 827, 858, 886, 939, 941, 941, 967, 1047, 1049, 1167, 1185, 1313, 1319, 1664, 1673], "q = (1/2, 0, 0)": [12, 13, 49, 56, 62, 66, 77, 78, 80, 89, 90, 104, 104, 113, 118, 121, 139, 140, 140, 148, 151, 155, 156, 165, 170, 170, 174, 180, 181, 185, 191, 196, 198, 204, 208, 223, 274, 285, 288, 300, 361, 363, 384, 411, 473, 492, 531, 532, 542, 545, 602, 627, 677, 677, 769, 771, 827, 827, 858, 886, 939, 941, 941, 964, 1045, 1051, 1167, 1191, 1317, 1320, 1658, 1671], "q = (0, 0, 1/2)": [19, 21, 47, 51, 59, 64, 65, 72, 84, 88, 90, 105, 107, 110, 124, 126, 127, 135, 141, 146, 152, 154, 158, 159, 162, 168, 172, 173, 190, 192, 192, 196, 199, 201, 213, 239, 281, 284, 290, 302, 371, 380, 385, 410, 471, 483, 532, 534, 542, 545, 603, 609, 676, 677, 772, 774, 826, 828, 856, 901, 939, 941, 941, 993, 1049, 1050, 1161, 1165, 1295, 1298, 1664, 1735], "q = (0, 1/2, 1/2)": [48, 48, 59, 59, 74, 74, 86, 86, 101, 101, 109, 109, 114, 114, 118, 118, 119, 119, 142, 142, 154, 154, 163, 163, 171, 171, 186, 186, 190, 190, 204, 204, 221, 221, 269, 269, 293, 293, 312, 312, 374, 374, 399, 399, 470, 470, 528, 528, 549, 549, 601, 601, 676, 676, 770, 770, 828, 828, 870, 870, 936, 936, 1015, 1015, 1052, 1052, 1160, 1160, 1296, 1296, 1671, 1671], "q = (0, 1/2, 0)": [49, 49, 53, 53, 74, 74, 83, 83, 102, 102, 104, 104, 114, 114, 118, 118, 135, 135, 142, 142, 147, 147, 166, 166, 170, 170, 182, 182, 192, 192, 200, 200, 227, 227, 269, 269, 292, 292, 313, 313, 371, 371, 398, 398, 469, 469, 528, 528, 549, 549, 602, 602, 676, 676, 770, 770, 829, 829, 867, 867, 936, 936, 1019, 1019, 1052, 1052, 1160, 1160, 1296, 1296, 1666, 1666], "q = (1/2, 1/2, 1/2)": [49, 49, 65, 65, 68, 68, 72, 72, 85, 85, 107, 107, 118, 118, 129, 129, 130, 130, 138, 138, 158, 158, 163, 163, 168, 168, 184, 184, 197, 197, 205, 205, 213, 213, 268, 268, 291, 291, 305, 305, 370, 370, 398, 398, 474, 474, 527, 527, 546, 546, 609, 609, 677, 677, 769, 769, 828, 828, 866, 866, 937, 937, 1000, 1000, 1049, 1049, 1170, 1170, 1311, 1311, 1663, 1663], "q = (1/2, 1/2, 0)": [58, 58, 69, 69, 76, 76, 80, 80, 84, 84, 102, 102, 112, 112, 119, 119, 130, 130, 146, 146, 150, 150, 165, 165, 168, 168, 188, 188, 197, 197, 201, 201, 219, 219, 268, 268, 290, 290, 308, 308, 368, 368, 398, 398, 473, 473, 527, 527, 547, 547, 609, 609, 677, 677, 769, 769, 828, 828, 866, 866, 937, 937, 999, 999, 1050, 1050, 1172, 1172, 1311, 1311, 1662, 1662]}, "dispersion_cm-1": {"(ζ, 0, 0)": {"ζ = 0": [0, 0, 0, 54, 58, 59, 65, 68, 74, 87, 90, 104, 105, 114, 130, 134, 137, 141, 141, 150, 150, 154, 156, 158, 159, 165, 174, 180, 188, 188, 197, 198, 198, 200, 208, 238, 280, 284, 289, 310, 360, 367, 385, 410, 473, 483, 532, 533, 542, 545, 603, 622, 676, 677, 769, 774, 826, 828, 856, 892, 939, 941, 941, 969, 1048, 1051, 1165, 1186, 1298, 1324, 1663, 1679], "ζ = 1/4*": [20, 28, 39, 48, 56, 63, 70, 74, 75, 83, 88, 103, 110, 116, 122, 128, 135, 140, 142, 148, 152, 156, 158, 161, 165, 166, 173, 183, 187, 189, 191, 194, 198, 202, 209, 232, 277, 285, 289, 304, 360, 365, 384, 411, 472, 488, 531, 532, 542, 545, 602, 625, 676, 677, 769, 772, 826, 828, 857, 889, 939, 941, 941, 967, 1046, 1051, 1166, 1189, 1306, 1324, 1661, 1675], "ζ = 1/2": [12, 13, 49, 56, 62, 66, 77, 78, 80, 89, 90, 104, 104, 113, 118, 121, 139, 140, 140, 148, 151, 155, 156, 165, 170, 170, 174, 180, 181, 185, 191, 196, 198, 204, 208, 223, 274, 285, 288, 300, 361, 363, 384, 411, 473, 492, 531, 532, 542, 545, 602, 627, 677, 677, 769, 771, 827, 827, 858, 886, 939, 941, 941, 964, 1045, 1051, 1167, 1191, 1317, 1320, 1658, 1671]}, "(0, ζ, 0)": {"ζ = 0": [0, 0, 0, 54, 58, 59, 65, 68, 74, 87, 90, 104, 113, 114, 129, 134, 137, 140, 150, 150, 153, 156, 158, 159, 165, 169, 175, 180, 188, 190, 194, 197, 200, 208, 213, 280, 282, 289, 296, 314, 360, 367, 386, 410, 470, 483, 529, 532, 545, 553, 603, 609, 676, 677, 769, 774, 828, 829, 856, 886, 941, 941, 969, 1032, 1048, 1050, 1161, 1165, 1295, 1298, 1663, 1679], "ζ = 1/4*": [22, 26, 56, 62, 64, 72, 73, 83, 85, 86, 104, 109, 112, 117, 123, 124, 134, 136, 142, 146, 147, 154, 163, 166, 171, 172, 178, 184, 192, 193, 194, 198, 216, 218, 239, 275, 287, 287, 305, 312, 364, 369, 391, 406, 467, 479, 529, 530, 545, 552, 602, 606, 676, 677, 769, 772, 829, 829, 858, 880, 936, 939, 990, 1030, 1050, 1052, 1160, 1163, 1295, 1297, 1664, 1674], "ζ = 1/2": [49, 49, 53, 53, 74, 74, 83, 83, 102, 102, 104, 104, 114, 114, 118, 118, 135, 135, 142, 142, 147, 147, 166, 166, 170, 170, 182, 182, 192, 192, 200, 200, 227, 227, 269, 269, 292, 292, 313, 313, 371, 371, 398, 398, 469, 469, 528, 528, 549, 549, 602, 602, 676, 676, 770, 770, 829, 829, 867, 867, 936, 936, 1019, 1019, 1052, 1052, 1160, 1160, 1296, 1296, 1666, 1666]}, "(0, 0, ζ)": {"ζ = 0": [0, 0, 0, 54, 58, 59, 65, 68, 74, 87, 90, 104, 105, 114, 130, 134, 137, 141, 148, 150, 150, 153, 156, 158, 159, 165, 174, 176, 180, 188, 197, 198, 198, 200, 208, 239, 280, 284, 289, 301, 367, 384, 385, 410, 472, 483, 532, 534, 542, 545, 603, 609, 676, 677, 772, 774, 826, 828, 856, 901, 939, 941, 941, 993, 1048, 1051, 1161, 1165, 1295, 1298, 1663, 1735], "ζ = 1/4*": [13, 14, 37, 50, 59, 59, 64, 71, 79, 88, 90, 106, 107, 111, 126, 132, 132, 140, 141, 148, 152, 154, 157, 159, 161, 165, 171, 174, 188, 188, 196, 197, 198, 200, 211, 239, 280, 284, 290, 302, 369, 382, 385, 410, 472, 483, 532, 534, 542, 545, 603, 609, 676, 677, 772, 774, 826, 828, 856, 901, 939, 941, 941, 993, 1048, 1051, 1161, 1165, 1295, 1298, 1664, 1735], "ζ = 1/2": [19, 21, 47, 51, 59, 64, 65, 72, 84, 88, 90, 105, 107, 110, 124, 126, 127, 135, 141, 146, 152, 154, 158, 159, 162, 168, 172, 173, 190, 192, 192, 196, 199, 201, 213, 239, 281, 284, 290, 302, 371, 380, 385, 410, 471, 483, 532, 534, 542, 545, 603, 609, 676, 677, 772, 774, 826, 828, 856, 901, 939, 941, 941, 993, 1049, 1050, 1161, 1165, 1295, 1298, 1664, 1735]}}, "density_of_states": {"bin_width_cm-1": 100, "percent_of_modes": [14, 29, 11, 6, 4, 6, 6, 3, 6, 5, 4, 3, 1, 2, 0, 0, 3, 0]}, "mean_frequency_cm-1": 451, "mean_frequency_by_element_cm-1": {"K": 133, "Sb": 148, "C": 992, "P": 622, "O": 483}, "debye_temperature_of_the_mean_frequency_K": 865, "widest_gap_cm-1": 334, "branch_groups": [{"branches": 40, "range_cm-1": [0, 315], "kinetic_energy_percent": {"O": 49, "K": 30, "Sb": 14}}, {"branches": 4, "range_cm-1": [360, 411], "kinetic_energy_percent": {"O": 81, "Sb": 11}}, {"branches": 2, "range_cm-1": [467, 493], "kinetic_energy_percent": {"O": 93}}, {"branches": 4, "range_cm-1": [527, 553], "kinetic_energy_percent": {"O": 73, "P": 26}}, {"branches": 2, "range_cm-1": [599, 627], "kinetic_energy_percent": {"O": 82, "P": 16}}, {"branches": 2, "range_cm-1": [676, 679], "kinetic_energy_percent": {"O": 94}}, {"branches": 2, "range_cm-1": [769, 774], "kinetic_energy_percent": {"O": 93}}, {"branches": 2, "range_cm-1": [826, 829], "kinetic_energy_percent": {"C": 77, "O": 22}}, {"branches": 2, "range_cm-1": [856, 904], "kinetic_energy_percent": {"O": 71, "P": 28}}, {"branches": 4, "range_cm-1": [934, 1032], "kinetic_energy_percent": {"O": 71, "P": 28}}, {"branches": 2, "range_cm-1": [1045, 1053], "kinetic_energy_percent": {"O": 91}}, {"branches": 2, "range_cm-1": [1160, 1191], "kinetic_energy_percent": {"O": 58, "P": 42}}, {"branches": 2, "range_cm-1": [1295, 1324], "kinetic_energy_percent": {"C": 65, "O": 34}}, {"branches": 2, "range_cm-1": [1658, 1735], "kinetic_energy_percent": {"C": 70, "O": 30}}], "zero_point_energy_meV_per_atom": 83.8, "vibrational_free_energy_meV_per_atom": {"50 K": 83, "100 K": 81, "200 K": 68, "298 K": 49, "600 K": -44, "1000 K": -220}, "vibrational_entropy_J_per_K_mol_atoms": {"50 K": 2.7, "100 K": 7.6, "200 K": 16.0, "298 K": 22.3, "600 K": 36.1, "1000 K": 47.7}, "isochoric_heat_capacity_J_per_K_mol_atoms": {"50 K": 4.8, "100 K": 9.6, "200 K": 14.5, "298 K": 17.3, "600 K": 21.7, "1000 K": 23.5}, "isochoric_specific_heat_at_298_K_J_per_g_K": 0.585, "mean_on_site_force_constant_N_per_m": {"K": 47, "Sb": 260, "C": 897, "P": 970, "O": 346}, "rms_displacement_along_one_axis_at_298_K_Å": null, "rms_displacement_along_one_axis_at_0_K_Å": null, "rms_displacement_by_axis_at_298_K_Å": null}, "structure": {"cell": {"a": 6.225, "b": 6.831, "c": 9.77, "beta": 94.42}, "sites": [["K", "4f", 0.278, 0.0086, 0.2266], ["Sb", "2e", 0.1631, 0.25, 0.6183], ["C", "2e", 0.2419, 0.25, 0.8894], ["P", "2e", 0.7739, 0.25, 0.4025], ["O", "2e", 0.0542, 0.25, 0.8121], ["O", "2e", 0.2468, 0.25, 0.0158], ["O", "2e", 0.4072, 0.25, 0.8166], ["O", "2e", 0.5342, 0.25, 0.373], ["O", "2e", 0.8317, 0.25, 0.5643], ["O", "4f", 0.112, 0.5682, 0.6545]], "relaxed_in": "r²SCAN", "starting_structure": "a calculated one from the Materials Project"}, "ground_state": {"method": "r²SCAN", "program": "dft", "energy_above_hull_meV_per_atom": 0, "magnetic_order": "none"}, "notes_on_the_results": {"notes": ["No mode is imaginary at the wavevectors that were calculated. Between them the interpolation dips to 3i cm⁻¹ in a few modes, which is probably its own error.", "The mode of 9 cm⁻¹ at q = (1/2, 0, 1/2) is within the calculation's noise of zero, and so might be imaginary.", "The zone's boundary is listed only where a wave doubles the cell. The softest mode there has 53% of its kinetic energy on Sb, 23% on O and 19% on K.", "The displacements are unsettled and may be far off, and the sums at 50 to 200 K are less sure than the rest, since they rest on the longest waves, which the interpolation makes too soft.", "The dispersion's lines are in the reciprocal axes of the conventional cell, and run from Γ up to the wave that doubles the primitive cell. A point with * is interpolated, which is least sure for the lowest branches, and can make a real mode imaginary. At ζ = 0 the longitudinal modes have their shift for that direction. Here the interpolation may well make the lowest modes too soft."]}, "run_times": {"this_property": ["r²SCAN single point (24 atoms, 32 k-points): 40 s on 4 vCPUs (Intel Xeon).", "r²SCAN single point, 182 runs: from 5 s (24 atoms, 32 k-points) to 52 s (48 atoms, 16 k-points) on 16 vCPUs, summing to 66 min.", "r²SCAN DFPT permittivity and Born charges with their ground state (24 atoms, 24 k-points, further k-points of its own for the field's response): 47 s on 16 vCPUs (Intel Xeon).", "phonopy, phonon spectrum and thermal properties from given force constants (24 atoms): 18 s on 4 vCPUs (Intel Xeon).", "phonopy, phonon density of states from given force constants (24 atoms): 5 s on 4 vCPUs (Intel Xeon).", "phonopy, phonon dispersion from given force constants (24 atoms): 2 s on 4 vCPUs (Intel Xeon).", "Together these used 18 vCPU-hours."]}}